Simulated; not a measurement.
{"formula": "K3SrNp2O9", "space_group": "P3m1", "property": "relaxed structure and formation energy", "method": {"name": "r²SCAN+U (U = 1 eV on Np)", "program": "dft", "known_error": "On 18 oxides and halides of Np and Pu in our tests, each left out of the fit of its elements' energies, it missed measured formation enthalpies by 0.04 eV per atom on average, but, partly against estimated enthalpies, it put some halides 0.05 to 0.27 too low."}, "notes": ["A learned potential took the relaxation's first steps, and DFT finished it. No distortion of lower symmetry was looked for, except any that an order of spins or orbitals brings, so the crystal may be unstable against one.", "The values with spin–orbit coupling rest on a further run, with no atom moved and the spins started along c. All the others leave it out.", "The hull is built from a list of measured and predicted phases of these elements, in the same method. Most of those were relaxed by a learned potential and then loosely by DFT, which in a few left the potential's cell as it was.", "The energies of the metals with a U, and of O₂, F₂ and Cl₂, each have a shift that is fitted to measured formation enthalpies.", "A label such as K1 counts that element's sites, in the structure's order.", "The formation energy is relative to bcc K, fcc Sr (ferromagnetic in r²SCAN, unlike the real metal; the moments lower that metal by about 8 meV per Sr atom), Np's fitted energy and O₂'s fitted energy.", "Our list of phases has no other structure of this formula, so none was compared.", "The moments on neptunium are the spins alone, without the orbital moment, which opposes the spin and is usually as large or larger. The real moments on neptunium, and their order, may be quite different, or they may vanish.", "Neptunium has no stable isotope, so this crystal is radioactive.", "The formation energy isn't corrected for spin–orbit coupling.", "In our tests on NpO₂ and PuO₂, the gap in r²SCAN+U was 0.9 to 1.4 eV too narrow (against the measured gaps in McCleskey et al., J. Appl. Phys. 113, 013515, 2013).", "With spin–orbit coupling a gap in r²SCAN+U is usually too narrow, so it needn't be nearer the real one than the gap without.", "r²SCAN+U can choose the wrong magnetic order, or give one to a crystal that really has none.", "With a U, an order of the f orbitals can distort a crystal far more than it really does."], "caution": "Some of these results are doubtful; see the notes after them.", "values": {"formation_energy_eV_per_atom": -2.672, "energy_above_hull_meV_per_atom": 70, "band_gap_eV": 1.51, "gap_is_direct": false, "least_direct_gap_eV": 1.52, "density_g_per_cm3": 5.53, "volume_Å3_per_atom": 16.48, "magnetic_order": "ferromagnetic", "kind_of_order_is_decided_in_this_method": false, "net_moment_μB_per_formula_unit": 1.0, "band_gap_with_spin_orbit_eV": 1.04, "dimensions_of_bonding": 3, "is_polar": true, "nearest_neighbours_Å": {"Np–O": 1.95, "Sr–O": 2.41, "K–O": 2.99}, "neighbours": {"K1": "12 O (3 at 2.99, 3 at 3.06 and 6 at 3.07 Å) [KO₁₂ cuboctahedron]", "K2 and K3": "12 O at 3.08 to 3.16 Å [KO₁₂ cuboctahedron]", "Sr": "6 O (3 at 2.41 and 3 at 2.45 Å) [SrO₆ octahedron]", "Np1": "6 O (3 at 1.95 and 3 at 2.08 Å) [NpO₆ octahedron]", "Np2": "6 O (3 at 1.96 and 3 at 2.20 Å) [NpO₆ octahedron, uneven bonds]", "O1 and O3": "1 Np at 1.95 to 1.96 Å, 1 Sr at 2.41 to 2.45 Å and 4 K at 2.99 to 3.15 Å", "O2": "2 Np at 2.08 and 2.20 Å (180° apart) and 4 K (2 at 3.07, 1 at 3.09 and 1 at 3.16 Å)"}, "shortest_distances_of_other_pairs_Å": {"K–Np": 3.73, "K–Sr": 3.73}, "lowest_mixture_of_other_formulas": [{"formula": "K4SrNp3O12", "space_group": "Im-3m", "share_of_atoms": 0.444, "formation_energy_eV_per_atom": -2.84, "structure_is_by_analogy": true}, {"formula": "K2NpO4", "space_group": "I4/mmm", "share_of_atoms": 0.311, "formation_energy_eV_per_atom": -2.67, "structure_is_from": "the Materials Project"}, {"formula": "Sr2NpO5", "space_group": "P2_1/c", "share_of_atoms": 0.178, "formation_energy_eV_per_atom": -3.256, "structure_is_by_analogy": true}, {"formula": "KO2", "space_group": "Immm", "share_of_atoms": 0.067, "formation_energy_eV_per_atom": -1.043, "structure_is_by_analogy": true}], "energy_above_that_mixture_meV_per_atom": 70}, "structure": {"cell": {"a": 6.137, "c": 7.579}, "sites": [["K", "1a", 0, 0, 0], ["K", "1b", "1/3", "2/3", 0.3295], ["K", "1c", "2/3", "1/3", 0.6494], ["Sr", "1a", 0, 0, 0.4927], ["Np", "1b", "1/3", "2/3", 0.8364], ["Np", "1c", "2/3", "1/3", 0.1539], ["O", "3d", 0.1831, 0.8169, 0.6882], ["O", "3d", 0.4955, 0.5045, 0.991], ["O", "3d", 0.8185, 0.1815, 0.3016]], "relaxed_in": "r²SCAN+U (U = 1 eV on Np)", "before_relaxation": {"source": "a calculated one from the Alexandria database", "space_group": "P-3m1", "cell": {"a": 6.195, "c": 7.649}, "sites": [["K", "1a", 0, 0, 0], ["K", "2d", "1/3", "2/3", 0.3382], ["Sr", "1b", 0, 0, 0.5], ["Np", "2d", "1/3", "2/3", 0.8426], ["O", "3e", 0.5, 0, 0], ["O", "6i", 0.1827, 0.8173, 0.6941]]}}, "notes_on_the_results": {"notes": ["The lowest orders that were compared lie within 1 meV per magnetic atom of each other, so in this method the crystal would order only below about 10 K, if at all, unless other pairs of spins couple more strongly.", "The crystal's relaxation began in space group P-3m1 with 15 atoms in the primitive cell, and didn't keep that symmetry.", "Through its 6 O, Sr shares corners with 6 Np. Through its 6 O, each Np shares corners with 3 Sr and 3 Np (Np–O–Np 180°). That count leaves out K.", "The magnetic order is undecided, since the lowest states are too close to rank with confidence.", "Occupations of the f shells' natural orbitals, out of 1 for each spin, with U = 1 eV on Np: Np2, majority 1.00, 0.37, 0.34 × 2, 0.16, 0.14 × 2 and minority 0.27, 0.25 × 2, 0.15, 0.13 × 2, 0.00; Np1, majority 0.40, 0.39 × 2, 0.22, 0.21 × 2, 0.00 and minority 0.38, 0.37 × 2, 0.22, 0.21 × 2, 0.00. These 5f orbitals are found without spin–orbit coupling, which would mix them, so the real states are combinations of them.", "The electrons with a U may settle in several states, and this is the lowest that a search found in this cell. The orbitals with a U have less symmetry than the starting structure, and the atoms were free to follow.", "The band gap is indirect, from K to A. Both edges of the gap belong to the minority spin. The least direct gap within one spin lies at K."]}, "run_times": {"relaxation_and_ground_state": ["The learned potential PET-OMat, first guess at the structure, which DFT may not use (15 atoms): 8 s on 4 vCPUs (Intel Xeon).", "r²SCAN+U single point, 13 runs: from 16 s (15 atoms, 36 k-points, light settings) to 1.9 min (15 atoms, 144 k-points, spin-polarised) on 4 vCPUs (Intel Xeon), summing to 10 min.", "r²SCAN+U single point, 4 runs (spin-polarised): from 28 s (15 atoms, 36 k-points) to 1.7 min (30 atoms, 72 k-points) on 16 vCPUs, summing to 3.4 min.", "r²SCAN+U search for the lowest filling of the orbitals, 3 runs (15 atoms, 18 k-points, spin-polarised, light settings): 22 s to 5.4 min each on 4 vCPUs (Intel Xeon), summing to 11 min.", "r²SCAN+U relaxation, 2 runs (15 atoms, spin-polarised): 59 s (36 k-points, 2 steps) and 88 s (100 k-points, 7 steps) on 16 vCPUs (Intel Xeon).", "r²SCAN+U single point with band energies, 2 runs (15 atoms, 144 k-points, spin-polarised): 35 s (bands at 19 k-points) and 39 s (bands at 39 k-points) on 16 vCPUs (Intel Xeon).", "r²SCAN+U single point with band energies (15 atoms, 36 k-points, bands at 10 k-points, spin-polarised): 45 s on 4 vCPUs (Intel Xeon).", "r²SCAN+U+SOC single point with band energies, 2 runs (15 atoms, 36 k-points): 55 s (bands at 10 k-points) and 4.3 min (with a search for the band edges over many further k-points) on 16 vCPUs.", "Together these used 4.7 vCPU-hours."]}}